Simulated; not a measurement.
{"formula": "ScNiRuP2", "space_group": "I-4m2", "property": "electric field gradients and quadrupole couplings", "method": {"name": "r²SCAN", "program": "our DFT code", "known_error": "In our tests on 74 crystals, none a known magnet or with a U, 83 quadrupole couplings lay typically 10% from the measured ones, but small ones can be far off, and in four salts with nearly degenerate d orbitals Fe's Mössbauer splittings were mostly 1.6 to 3 times too large."}, "notes": ["The gradients are for atoms at rest. Vzz is the tensor's principal value of largest size. A coupling is the size of eQVzz/h, for the isotope's tabulated quadrupole moment Q (Stone, IAEA, INDC(NDS)-0833, 2021).", "The gradient at Ni is less sure than the known error says. In our repeats of gradients over 0.3 × 10²¹ V/m² that passed our other checks, our DFT code's and VASP's sizes differed by over a quarter at 17 of 48 sites of Ni and 12 of 44 of Ir, against 4% of all others.", "The gradients are those of the magnetic state, whose order, uneven filling of the orbitals or slight distortion can give a site a gradient or an asymmetry that the structure's symmetry forbids. Where it makes a site's atoms differ, the largest is given. An NQR line leaves out the hyperfine field of that order, which would split it."], "caution": "Some of these results are doubtful; see the notes after them.", "structure": {"cell": {"a": 3.774, "c": 9.636}, "sites": [["Sc", "2a", 0, 0, 0], ["Ni", "2c", 0, 0.5, 0.25], ["Ru", "2d", 0, 0.5, 0.75], ["P", "4e", 0, 0, 0.3865]], "relaxed_in": "r²SCAN", "starting_structure": "a calculated one from the Open Quantum Materials Database"}, "values": {"sites": {"Sc": {"Vzz_1e21_V_per_m2": -0.89, "asymmetry": 0.0, "Vzz_axis": "along c", "isotope": "45Sc", "quadrupole_coupling_size_MHz": 4.74, "highest_NQR_line_MHz": 1.02}, "Ni": {"Vzz_1e21_V_per_m2": -0.13, "asymmetry": 0.0, "isotope": "61Ni", "quadrupole_coupling_size_MHz": 0.527, "highest_NQR_line_MHz": 0.264}, "Ru": {"Vzz_1e21_V_per_m2": -0.44, "asymmetry": 0.0, "isotope": "101Ru", "quadrupole_coupling_size_MHz": 4.92, "highest_NQR_line_MHz": 1.48}, "P": {"Vzz_1e21_V_per_m2": 3.4, "asymmetry": 0.53}}}, "ground_state": {"method": "r²SCAN", "program": "our DFT code", "energy_above_hull_meV_per_atom": 90, "magnetic_order": "ferromagnetic", "kind_of_order_is_decided_in_this_method": false}, "notes_on_the_results": {"notes": ["At Ni, Ru and P, a coarser mesh of k-points may change the gradient by up to a quarter, or by 0.04 × 10²¹ V/m² where it is small.", "The remaining notes are on the crystal's structure and ground state.", "The magnetic order is undecided, since the lowest states are too close to rank with confidence. DFT often gives a metal weak moments that the real one lacks, so this one's may not be real."]}, "run_times": {"this_property": ["Our DFT code, r²SCAN single point with electric field gradients (5 atoms, 5,400 k-points, spin-polarised): 71 s on 16 vCPUs (AMD EPYC).", "Our DFT code, r²SCAN single point with electric field gradients (5 atoms, 3,087 k-points, spin-polarised): 1.8 min on 4 vCPUs (AMD EPYC).", "Together these used 26 vCPU-minutes."]}}